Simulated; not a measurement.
{"formula": "Sr2Cu3", "space_group": "P-3m1", "property": "one free layer's structure and bands, and the energy to peel it off the crystal", "method": {"name": "r²SCAN+rVV10", "program": "dft", "known_error": "In our tests its exfoliation energies lay within the wide scatter of measurements for three crystals and 35% under the one measurement for a fourth, and of gapless layers only graphene has been compared, whose work function it put 0.3 eV too low."}, "notes": ["The layer's values leave out spin–orbit coupling.", "The layer was relaxed with about 14 Å of vacuum between its images, keeping its symmetry, and wasn't tested for distortions or unstable vibrations. Its cell is converged to about 0.3% by its stress, with any steps made between relaxations in fixed cells.", "The space group and the ground state are the bulk crystal's, as are the sizes of the errors in the later notes, though their warnings about the method hold for the layer too."], "caution": "Some of these results are doubtful; see the notes after them.", "values": {"exfoliation_energy_meV_per_Å2": 54.5, "exfoliation_energy_meV_per_atom": 165, "layer_band_gap_eV": 0.0, "layer_states_at_fermi_level_per_eV_per_atom": 0.73, "layer_work_function_eV": 2.9, "layer_magnetic_order": "none", "layer_thickness_between_outermost_nuclei_Å": 4.92, "layer_strain_when_freed_percent": 0.5, "layer_spacing_in_the_crystal_Å": 8.71, "shortest_contact_between_layers_Å": 4.4}, "structure": {"free_layer": {"layer_group_in_its_standard_setting": "p-3m1", "cell": {"a": 4.209, "b": 4.209, "gamma": 120.0}, "columns": ["element", "x", "y", "height_Å"], "atoms": [["Sr", 0.3333, 0.6667, -2.458], ["Sr", 0.6667, 0.3333, 2.458], ["Cu", 0.6667, 0.3333, -0.439], ["Cu", 0.0, 0.0, 0.0], ["Cu", 0.3333, 0.6667, 0.439]], "relaxed_in": "r²SCAN+rVV10"}, "bulk_crystal": {"cell": {"a": 4.187, "c": 8.711}, "sites": [["Sr", "2d", "1/3", "2/3", 0.2888], ["Cu", "1a", 0, 0, 0], ["Cu", "2d", "1/3", "2/3", 0.9529]], "relaxed_in": "r²SCAN+rVV10", "starting_structure": "a calculated one from the Open Quantum Materials Database"}}, "ground_state": {"method": "r²SCAN+rVV10", "program": "dft", "energy_above_hull_meV_per_atom": 12, "magnetic_order": "none"}, "notes_on_the_results": {"notes": ["Those differ slightly, which adds to the error of any difference between the runs, and can by itself fail a check.", "The shortest contact between the crystal's layers is Sr–Sr, which may be partly a chemical bond, unlike those in the van der Waals crystals of our tests.", "The remaining notes are on the crystal's structure and ground state.", "No moments are counted, by the atomic spheres and the net moment, but the run that gives the ground state's energy is spin-polarised, which the real crystal may not be. Its spin density's absolute value adds up to 0.10 μB per atom. Other results here may be for a state without spin."]}, "run_times": {"this_property": ["r²SCAN+rVV10 single point, 3 runs (5 atoms, 1,352 k-points): 19 to 39 s each on 4 vCPUs (AMD EPYC), summing to 80 s.", "r²SCAN+rVV10 single point (5 atoms, 1,352 k-points): 21 s on 16 vCPUs (AMD EPYC).", "r²SCAN+rVV10 single point, 4 runs (5 atoms, 169 k-points, cell with vacuum): from 19 s to 65 s (spin-polarised) on 4 vCPUs (AMD EPYC), summing to 2.7 min.", "r²SCAN+rVV10 relaxation in a fixed cell, 3 runs (5 atoms, 169 k-points, cell with vacuum): from 18 s (3 steps) to 83 s (spin-polarised, 4 steps) on 16 vCPUs (AMD EPYC), summing to 2.1 min.", "r²SCAN+rVV10 single point with band energies (5 atoms, 169 k-points, bands at 115 k-points, cell with vacuum): 13 s on 16 vCPUs (AMD EPYC).", "Together these used 59 vCPU-minutes."]}}